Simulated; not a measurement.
{"formula": "Cr3Ir", "space_group": "Pm-3n", "property": "sound speeds, the Debye temperature, and rough estimates of the thermal conductivity", "method": {"name": "Christoffel's equation for sound, starting from the crystal as relaxed in PBE+D3", "program": "dft", "run_in": "PBE+D3", "by_quantity": ["Debye temperature, longitudinal speed of sound, transverse speed of sound: PBE+D3, from the elastic constants"], "in_general": "The elastic constants, from strained cells in the ground state's own method, give the speeds and the Debye temperature. Cahill's model gives the conductivity of a glass, and Slack's formula a rough one for the crystal, with no scattering calculated and the anharmonicity guessed from Poisson's ratio. In our test on 51 measured crystals, with r²SCAN's elastic constants, Slack's was typically off by a factor of 2.6, either way. The ground state's own program gives the stresses. Our own scripts fit the elastic constants to them, and apply the published formulas."}, "structure": {"cell": {"a": 4.621}, "sites": [["Cr", "6c", 0.25, 0, 0.5], ["Ir", "2a", 0, 0, 0]], "relaxed_in": "PBE+D3", "starting_structure": "a measured one from the Crystallography Open Database"}, "values": {"longitudinal_sound_speed_of_a_polycrystal_in_km/s": 5.76, "shear_sound_speed_of_a_polycrystal_in_km/s": 3.12, "Debye_mean_of_the_sound_speeds_in_km/s": 3.46, "highest_sound_speed_in_any_direction_in_km/s": 6.14, "lowest_sound_speed_in_any_direction_in_km/s": 2.82, "acoustic_impedance_of_a_polycrystal_in_MRayl": 67.5, "Debye_temperature_from_the_elastic_constants_in_K": 446, "least_lattice_thermal_conductivity_at_300_K_by_Cahill's_model_in_W/(m_K)": 1.08, "lattice_thermal_conductivity_at_300_K_by_Slack's_formula_in_W/(m_K)": null}, "notes_on_the_results": {"notes": ["Sound, from the elastic constants by the DFT code's PBE+D3: in a polycrystal 5.76 km/s lengthwise and 3.12 in shear, from a bulk modulus of 237 GPa, a shear modulus of 114 GPa and a density of 11.72 g/cm³. Its acoustic impedance is 67.5 MRayl.", "The three waves' speeds in km/s are 6.14, 2.82 and 2.82 along a. Over all directions they range from 2.82 to 6.14.", "Debye temperature: 446 K, from a mean speed of 3.46 km/s, which is over the single crystal's directions and weights the slowest waves most.", "Cahill's model gives 1.08 W/(m K) at 300 K for the conductivity that its lattice would have as a glass, which is roughly the least that it could have.", "In PBE+D3 it is a metal, whose electrons carry and scatter heat, so Slack's estimate is left out."]}, "run_times": {"this_calculation": ["PBE+D3 relaxation in a fixed cell for the elastic constants, 5 runs (8 atoms, 15×15×15 k-mesh, spin-polarised): from 71 s (1 step) to 12 min (5 steps) on 16 vCPUs (AMD EPYC), summing to 42 min."]}}